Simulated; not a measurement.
{"series": "Guests put into the same voids of amorphous WSi₂", "what_changes": "the guest", "about": "These values are gathered from the members' own records, and the series may have further members that aren't given here. A pair of members is compared in the methods that have both. The methods disagree on it if two put it in opposite orders, each by more than any stated margin, and it's otherwise too close to tell if one is within that margin. Signs are counted likewise. A percentage is null where the mean size is within the margin. Agreement between methods doesn't show that they're right.", "quantities": [{"quantity": "the mean solution energy of an extra atom that was put into a void, against its element, in eV", "methods_and_checks": ["Plane-wave PAW DFT, on paths that a learned potential proposed, in cells of 100 to 120 atoms that learned potentials quenched. The other methods are single points on them, and PBEsol's and RPBE's are scaled to their own volumes. This missed its check. It rests on three loose measurements of Cu's activation energy, with a mark of 25% on average. The last probably includes the energy of solution, and our mean top over the element is 58% under it. We found no value that we could use for amorphous Ta–N, Ta–Si–N, Ti–Si–N, W–N or a carbide. In 32 scored cases in metallic glasses the same barrier was on average 53% off, and too low in all. So these single hops' barriers and rates shouldn't be taken for those of long-range diffusion. No solution energy was checked. Sites differ, so in nitrides and carbides a case's mean solution energy has a standard error of about 0.24 eV (34% of its typical size), and its mean barrier one of 0.23 eV (18%). In other hosts those are 0.16 eV (26%) and 0.18 eV (16%)."], "members": [{"member": "Li", "note": "Its record has doubts on 1 of 6 places.", "PBEsol": -0.48, "RPBE": -0.41}, {"member": "Be", "note": "In 2 of 6 places it took a host atom's site. Its record has doubts on 1 of 6 places.", "r²SCAN": 0.0, "PBEsol": -0.11, "RPBE": -0.04}, {"member": "B", "note": "Its record has doubts on 1 of 5 places.", "r²SCAN": 0.5, "RPBE": 0.4}, {"member": "Na", "note": "In 3 of 6 places it took a host atom's site. Its record has doubts on 2 of 6 places.", "PBEsol": 0.95, "RPBE": 1.01}, {"member": "Mg", "note": "In 2 of 6 places it took a host atom's site. Its record has doubts on 1 of 6 places.", "r²SCAN": -0.01, "PBEsol": 0.01, "RPBE": 0.07}, {"member": "Al", "note": "In 1 of 6 places it took a host atom's site. Its record has doubts on 1 of 6 places.", "r²SCAN": -0.19, "RPBE": -0.15}, {"member": "Si", "note": "In 2 of 6 places it took a host atom's site.", "r²SCAN": 0.53, "PBEsol": 0.08, "RPBE": 0.4}, {"member": "P", "note": "In 1 of 6 places it took a host atom's site.", "PBEsol": -0.1, "RPBE": 0.22}, {"member": "K", "note": "In 2 of 6 places it took a host atom's site. Its record has doubts on 3 of 6 places.", "r²SCAN": 2.9, "PBEsol": 2.81, "RPBE": 3.11}, {"member": "Ti", "note": "Its record has doubts on 1 of 6 places.", "PBEsol": -1.41, "RPBE": -1.23}, {"member": "V", "r²SCAN": -0.79, "PBEsol": -0.8, "RPBE": -0.69}, {"member": "Cr"}, {"member": "Fe"}, {"member": "Co"}, {"member": "Ni"}, {"member": "Cu", "note": "In 1 of 6 places it took a host atom's site. Its record has doubts on 2 of 6 places.", "r²SCAN": -0.08, "PBEsol": -0.21, "RPBE": -0.07}, {"member": "Zn", "note": "In 1 of 6 places it took a host atom's site. Its record has doubts on 4 of 6 places.", "r²SCAN": 0.23, "PBEsol": 0.14, "RPBE": 0.28}, {"member": "Ga", "note": "In 2 of 6 places it took a host atom's site. Its record has doubts on 1 of 6 places.", "r²SCAN": 0.59, "PBEsol": 0.44, "RPBE": 0.58}, {"member": "Ge", "note": "In 1 of 6 places it took a host atom's site. Its record has doubts on 3 of 6 places.", "PBEsol": 0.89, "RPBE": 1.11}, {"member": "Y", "note": "In 1 of 6 places it took a host atom's site. Its record has doubts on 2 of 6 places.", "r²SCAN": -1.15, "PBEsol": -1.34, "RPBE": -1.06}, {"member": "Zr", "note": "In 2 of 6 places it took a host atom's site. Its record has doubts on 1 of 6 places.", "r²SCAN": -1.42, "PBEsol": -1.47, "RPBE": -1.29}, {"member": "Nb", "note": "In 1 of 6 places it took a host atom's site. Its record has doubts on 2 of 6 places.", "r²SCAN": -0.8, "PBEsol": -0.94, "RPBE": -0.8}, {"member": "Mo", "r²SCAN": -0.54, "PBEsol": -0.68, "RPBE": -0.53}, {"member": "Ru", "note": "In 1 of 6 places it took a host atom's site.", "r²SCAN": -1.52, "PBEsol": -1.51, "RPBE": -1.39}, {"member": "Rh", "note": "In 2 of 6 places it took a host atom's site. Its record has doubts on 2 of 6 places.", "r²SCAN": -1.91, "PBEsol": -1.99, "RPBE": -1.8}, {"member": "Pd", "note": "In 1 of 6 places it took a host atom's site. Its record has doubts on 1 of 6 places.", "r²SCAN": -1.08, "PBEsol": -1.33, "RPBE": -1.06}, {"member": "Ag", "note": "In 2 of 6 places it took a host atom's site. Its record has doubts on 1 of 6 places.", "r²SCAN": 0.85, "PBEsol": 0.52, "RPBE": 0.74}, {"member": "In", "note": "In 2 of 6 places it took a host atom's site. Its record has doubts on 1 of 6 places.", "PBEsol": 0.96, "RPBE": 1.17}, {"member": "Sn", "note": "In 1 of 6 places it took a host atom's site. Its record has doubts on 1 of 6 places.", "PBEsol": 1.01, "RPBE": 1.22}, {"member": "Sb", "note": "In 2 of 6 places it took a host atom's site. Its record has doubts on 2 of 6 places.", "r²SCAN": 1.53, "PBEsol": 1.09, "RPBE": 1.38}, {"member": "La", "note": "In 1 of 6 places it took a host atom's site. Its record has doubts on 2 of 6 places.", "PBEsol": -0.51, "RPBE": -0.39}, {"member": "Hf", "note": "In 2 of 6 places it took a host atom's site.", "r²SCAN": -1.23, "PBEsol": -1.32, "RPBE": -1.11}, {"member": "Ta", "note": "In 1 of 6 places it took a host atom's site. Its record has doubts on 1 of 6 places.", "r²SCAN": -0.6, "PBEsol": -0.7, "RPBE": -0.58}, {"member": "W", "note": "Its record has doubts on 1 of 6 places.", "r²SCAN": 0.03, "PBEsol": -0.11, "RPBE": 0.01}, {"member": "Re", "note": "In 1 of 6 places it took a host atom's site. Its record has doubts on 1 of 6 places.", "r²SCAN": -0.6, "PBEsol": -0.62, "RPBE": -0.51}, {"member": "Ir", "note": "In 1 of 6 places it took a host atom's site. Its record has doubts on 2 of 6 places.", "PBEsol": -1.41, "RPBE": -1.34}, {"member": "Pt", "note": "In 1 of 6 places it took a host atom's site.", "r²SCAN": -1.39, "PBEsol": -1.49, "RPBE": -1.3}, {"member": "Au", "note": "In 2 of 6 places it took a host atom's site. Its record has doubts on 1 of 6 places.", "PBEsol": 0.05, "RPBE": 0.29}, {"member": "Bi", "note": "In 1 of 6 places it took a host atom's site. Its record has doubts on 2 of 6 places.", "r²SCAN": 2.61, "PBEsol": 2.29, "RPBE": 2.5}]}, {"quantity": "the mean barrier of the lowest single hop that was found from where it came to rest, in eV", "methods_and_checks": ["Plane-wave PAW DFT, on paths that a learned potential proposed, in cells of 100 to 120 atoms that learned potentials quenched. The other methods are single points on them, and PBEsol's and RPBE's are scaled to their own volumes. This missed its check. It rests on three loose measurements of Cu's activation energy, with a mark of 25% on average. The last probably includes the energy of solution, and our mean top over the element is 58% under it. We found no value that we could use for amorphous Ta–N, Ta–Si–N, Ti–Si–N, W–N or a carbide. In 32 scored cases in metallic glasses the same barrier was on average 53% off, and too low in all. So these single hops' barriers and rates shouldn't be taken for those of long-range diffusion. No solution energy was checked. Sites differ, so in nitrides and carbides a case's mean solution energy has a standard error of about 0.24 eV (34% of its typical size), and its mean barrier one of 0.23 eV (18%). In other hosts those are 0.16 eV (26%) and 0.18 eV (16%)."], "members": [{"member": "Li", "note": "Its record has doubts on 1 of 6 places.", "r²SCAN": 1.0, "PBEsol": 1.02, "RPBE": 0.96}, {"member": "Be", "note": "In 2 of 6 places it took a host atom's site. Its record has doubts on 1 of 6 places.", "r²SCAN": 0.73, "PBEsol": 0.69, "RPBE": 0.66}, {"member": "B", "note": "Its record has doubts on 1 of 5 places.", "r²SCAN": 0.92, "PBEsol": 0.95, "RPBE": 0.86}, {"member": "Na", "note": "In 3 of 6 places it took a host atom's site. Its record has doubts on 2 of 6 places.", "r²SCAN": 1.73, "PBEsol": 1.62}, {"member": "Mg", "note": "In 2 of 6 places it took a host atom's site. Its record has doubts on 1 of 6 places.", "r²SCAN": 1.17, "PBEsol": 1.19, "RPBE": 1.07}, {"member": "Al", "note": "In 1 of 6 places it took a host atom's site. Its record has doubts on 1 of 6 places.", "r²SCAN": 1.16, "PBEsol": 1.1, "RPBE": 1.01}, {"member": "Si", "note": "In 2 of 6 places it took a host atom's site.", "r²SCAN": 0.79, "PBEsol": 0.81, "RPBE": 0.7}, {"member": "P", "note": "In 1 of 6 places it took a host atom's site.", "PBEsol": 1.08, "RPBE": 1.03}, {"member": "K", "note": "In 2 of 6 places it took a host atom's site. Its record has doubts on 3 of 6 places.", "r²SCAN": 1.02, "PBEsol": 0.95, "RPBE": 0.88}, {"member": "Ti", "note": "Its record has doubts on 1 of 6 places.", "r²SCAN": 1.35, "PBEsol": 1.34, "RPBE": 1.26}, {"member": "V", "r²SCAN": 1.4, "PBEsol": 1.41, "RPBE": 1.29}, {"member": "Cr"}, {"member": "Fe"}, {"member": "Co"}, {"member": "Ni"}, {"member": "Cu", "note": "In 1 of 6 places it took a host atom's site. Its record has doubts on 2 of 6 places.", "r²SCAN": 0.69, "PBEsol": 0.68, "RPBE": 0.64}, {"member": "Zn", "note": "In 1 of 6 places it took a host atom's site. Its record has doubts on 4 of 6 places.", "r²SCAN": 0.95, "PBEsol": 0.98, "RPBE": 0.89}, {"member": "Ga", "note": "In 2 of 6 places it took a host atom's site. Its record has doubts on 1 of 6 places.", "PBEsol": 0.64, "RPBE": 0.65}, {"member": "Ge", "note": "In 1 of 6 places it took a host atom's site. Its record has doubts on 3 of 6 places.", "r²SCAN": 0.85, "PBEsol": 0.8, "RPBE": 0.77}, {"member": "Y", "note": "In 1 of 6 places it took a host atom's site. Its record has doubts on 2 of 6 places.", "r²SCAN": 1.75, "PBEsol": 1.7}, {"member": "Zr", "note": "In 2 of 6 places it took a host atom's site. Its record has doubts on 1 of 6 places.", "r²SCAN": 1.69, "PBEsol": 1.7, "RPBE": 1.53}, {"member": "Nb", "note": "In 1 of 6 places it took a host atom's site. Its record has doubts on 2 of 6 places.", "r²SCAN": 1.52, "PBEsol": 1.49, "RPBE": 1.38}, {"member": "Mo", "r²SCAN": 1.48, "PBEsol": 1.42, "RPBE": 1.32}, {"member": "Ru", "note": "In 1 of 6 places it took a host atom's site.", "r²SCAN": 1.37, "PBEsol": 1.39, "RPBE": 1.28}, {"member": "Rh", "note": "In 2 of 6 places it took a host atom's site. Its record has doubts on 2 of 6 places.", "r²SCAN": 1.22, "PBEsol": 1.27, "RPBE": 1.13}, {"member": "Pd", "note": "In 1 of 6 places it took a host atom's site. Its record has doubts on 1 of 6 places.", "PBEsol": 1.09, "RPBE": 0.89}, {"member": "Ag", "note": "In 2 of 6 places it took a host atom's site. Its record has doubts on 1 of 6 places.", "PBEsol": 1.5, "RPBE": 1.38}, {"member": "In", "note": "In 2 of 6 places it took a host atom's site. Its record has doubts on 1 of 6 places.", "r²SCAN": 0.97, "PBEsol": 0.87, "RPBE": 0.85}, {"member": "Sn", "note": "In 1 of 6 places it took a host atom's site. Its record has doubts on 1 of 6 places.", "r²SCAN": 0.88, "PBEsol": 0.82, "RPBE": 0.75}, {"member": "Sb", "note": "In 2 of 6 places it took a host atom's site. Its record has doubts on 2 of 6 places.", "r²SCAN": 1.28, "PBEsol": 1.15, "RPBE": 1.07}, {"member": "La", "note": "5 of 6 places gave a value. In 1 of 6 places it took a host atom's site. Its record has doubts on 2 of 6 places.", "r²SCAN": 1.88, "PBEsol": 1.84, "RPBE": 1.72}, {"member": "Hf", "note": "In 2 of 6 places it took a host atom's site.", "r²SCAN": 1.54, "PBEsol": 1.55, "RPBE": 1.41}, {"member": "Ta", "note": "In 1 of 6 places it took a host atom's site. Its record has doubts on 1 of 6 places.", "r²SCAN": 1.59, "PBEsol": 1.58, "RPBE": 1.47}, {"member": "W", "note": "Its record has doubts on 1 of 6 places.", "r²SCAN": 1.39, "PBEsol": 1.32, "RPBE": 1.23}, {"member": "Re", "note": "In 1 of 6 places it took a host atom's site. Its record has doubts on 1 of 6 places.", "r²SCAN": 1.7, "PBEsol": 1.64, "RPBE": 1.54}, {"member": "Ir", "note": "In 1 of 6 places it took a host atom's site. Its record has doubts on 2 of 6 places.", "PBEsol": 1.23, "RPBE": 1.16}, {"member": "Pt", "note": "In 1 of 6 places it took a host atom's site.", "r²SCAN": 1.08, "PBEsol": 1.13, "RPBE": 1.0}, {"member": "Au", "note": "In 2 of 6 places it took a host atom's site. Its record has doubts on 1 of 6 places.", "PBEsol": 1.12, "RPBE": 0.96}, {"member": "Bi", "note": "In 1 of 6 places it took a host atom's site. Its record has doubts on 2 of 6 places.", "r²SCAN": 1.33, "PBEsol": 1.14, "RPBE": 1.12}]}, {"quantity": "the mean energy at that hop's top, against the guest's element, in eV", "methods_and_checks": ["Plane-wave PAW DFT, on paths that a learned potential proposed, in cells of 100 to 120 atoms that learned potentials quenched. The other methods are single points on them, and PBEsol's and RPBE's are scaled to their own volumes. This missed its check. It rests on three loose measurements of Cu's activation energy, with a mark of 25% on average. The last probably includes the energy of solution, and our mean top over the element is 58% under it. We found no value that we could use for amorphous Ta–N, Ta–Si–N, Ti–Si–N, W–N or a carbide. In 32 scored cases in metallic glasses the same barrier was on average 53% off, and too low in all. So these single hops' barriers and rates shouldn't be taken for those of long-range diffusion. No solution energy was checked. Sites differ, so in nitrides and carbides a case's mean solution energy has a standard error of about 0.24 eV (34% of its typical size), and its mean barrier one of 0.23 eV (18%). In other hosts those are 0.16 eV (26%) and 0.18 eV (16%)."], "members": [{"member": "Li", "note": "Its record has doubts on 1 of 6 places.", "r²SCAN": 0.55, "PBEsol": 0.54, "RPBE": 0.54}, {"member": "Be", "note": "In 2 of 6 places it took a host atom's site. Its record has doubts on 1 of 6 places.", "r²SCAN": 0.73, "PBEsol": 0.58, "RPBE": 0.62}, {"member": "B", "note": "Its record has doubts on 1 of 5 places.", "PBEsol": 1.27, "RPBE": 1.26}, {"member": "Na", "note": "In 3 of 6 places it took a host atom's site. Its record has doubts on 2 of 6 places.", "r²SCAN": 2.56, "PBEsol": 2.57, "RPBE": 2.58}, {"member": "Mg", "note": "In 2 of 6 places it took a host atom's site. Its record has doubts on 1 of 6 places.", "r²SCAN": 1.16, "RPBE": 1.14}, {"member": "Al", "note": "In 1 of 6 places it took a host atom's site. Its record has doubts on 1 of 6 places.", "r²SCAN": 0.98, "PBEsol": 0.85, "RPBE": 0.86}, {"member": "Si", "note": "In 2 of 6 places it took a host atom's site.", "r²SCAN": 1.32, "PBEsol": 0.89, "RPBE": 1.1}, {"member": "P", "note": "In 1 of 6 places it took a host atom's site.", "r²SCAN": 1.37, "PBEsol": 0.98, "RPBE": 1.25}, {"member": "K", "note": "In 2 of 6 places it took a host atom's site. Its record has doubts on 3 of 6 places.", "r²SCAN": 3.92, "PBEsol": 3.76, "RPBE": 3.99}, {"member": "Ti", "note": "Its record has doubts on 1 of 6 places.", "r²SCAN": 0.04, "PBEsol": -0.07, "RPBE": 0.03}, {"member": "V", "r²SCAN": 0.61, "PBEsol": 0.6, "RPBE": 0.61}, {"member": "Cr"}, {"member": "Fe"}, {"member": "Co"}, {"member": "Ni"}, {"member": "Cu", "note": "In 1 of 6 places it took a host atom's site. Its record has doubts on 2 of 6 places.", "r²SCAN": 0.61, "PBEsol": 0.48, "RPBE": 0.57}, {"member": "Zn", "note": "In 1 of 6 places it took a host atom's site. Its record has doubts on 4 of 6 places.", "r²SCAN": 1.18, "PBEsol": 1.12, "RPBE": 1.17}, {"member": "Ga", "note": "In 2 of 6 places it took a host atom's site. Its record has doubts on 1 of 6 places.", "r²SCAN": 1.42, "PBEsol": 1.08, "RPBE": 1.23}, {"member": "Ge", "note": "In 1 of 6 places it took a host atom's site. Its record has doubts on 3 of 6 places.", "r²SCAN": 2.05, "PBEsol": 1.69, "RPBE": 1.88}, {"member": "Y", "note": "In 1 of 6 places it took a host atom's site. Its record has doubts on 2 of 6 places.", "r²SCAN": 0.6, "PBEsol": 0.36, "RPBE": 0.5}, {"member": "Zr", "note": "In 2 of 6 places it took a host atom's site. Its record has doubts on 1 of 6 places.", "r²SCAN": 0.27, "PBEsol": 0.23}, {"member": "Nb", "note": "In 1 of 6 places it took a host atom's site. Its record has doubts on 2 of 6 places.", "r²SCAN": 0.72, "PBEsol": 0.55, "RPBE": 0.59}, {"member": "Mo", "r²SCAN": 0.94, "PBEsol": 0.74, "RPBE": 0.79}, {"member": "Ru", "note": "In 1 of 6 places it took a host atom's site.", "r²SCAN": -0.15, "PBEsol": -0.12, "RPBE": -0.11}, {"member": "Rh", "note": "In 2 of 6 places it took a host atom's site. Its record has doubts on 2 of 6 places.", "r²SCAN": -0.7, "PBEsol": -0.72, "RPBE": -0.67}, {"member": "Pd", "note": "In 1 of 6 places it took a host atom's site. Its record has doubts on 1 of 6 places.", "r²SCAN": -0.09, "RPBE": -0.17}, {"member": "Ag", "note": "In 2 of 6 places it took a host atom's site. Its record has doubts on 1 of 6 places.", "r²SCAN": 2.28, "PBEsol": 2.02, "RPBE": 2.11}, {"member": "In", "note": "In 2 of 6 places it took a host atom's site. Its record has doubts on 1 of 6 places.", "r²SCAN": 1.96, "PBEsol": 1.83, "RPBE": 2.02}, {"member": "Sn", "note": "In 1 of 6 places it took a host atom's site. Its record has doubts on 1 of 6 places.", "r²SCAN": 2.12, "PBEsol": 1.83, "RPBE": 1.97}, {"member": "Sb", "note": "In 2 of 6 places it took a host atom's site. Its record has doubts on 2 of 6 places.", "r²SCAN": 2.81, "PBEsol": 2.24, "RPBE": 2.46}, {"member": "La", "note": "5 of 6 places gave a value. In 1 of 6 places it took a host atom's site. Its record has doubts on 2 of 6 places.", "r²SCAN": 1.45, "RPBE": 1.25}, {"member": "Hf", "note": "In 2 of 6 places it took a host atom's site.", "r²SCAN": 0.31, "PBEsol": 0.22, "RPBE": 0.3}, {"member": "Ta", "note": "In 1 of 6 places it took a host atom's site. Its record has doubts on 1 of 6 places.", "PBEsol": 0.88, "RPBE": 0.89}, {"member": "W", "note": "Its record has doubts on 1 of 6 places.", "PBEsol": 1.21}, {"member": "Re", "note": "In 1 of 6 places it took a host atom's site. Its record has doubts on 1 of 6 places.", "r²SCAN": 1.1, "PBEsol": 1.02, "RPBE": 1.03}, {"member": "Ir", "note": "In 1 of 6 places it took a host atom's site. Its record has doubts on 2 of 6 places.", "PBEsol": -0.18, "RPBE": -0.18}, {"member": "Pt", "note": "In 1 of 6 places it took a host atom's site.", "r²SCAN": -0.31, "PBEsol": -0.36, "RPBE": -0.29}, {"member": "Au", "note": "In 2 of 6 places it took a host atom's site. Its record has doubts on 1 of 6 places.", "r²SCAN": 1.39, "PBEsol": 1.16, "RPBE": 1.25}, {"member": "Bi", "note": "In 1 of 6 places it took a host atom's site. Its record has doubts on 2 of 6 places.", "r²SCAN": 3.94, "PBEsol": 3.43, "RPBE": 3.62}]}]}